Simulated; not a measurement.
{"formula": "Ag5AsO6", "space_group": "C2/m", "property": "Bader charges", "method": {"name": "r²SCAN, with Bader's analysis of the density", "program": "our DFT code", "known_error": "In our tests on over 100 crystals, our DFT code's and VASP's mean charges of an element differed by 0.01 e in the median, and by about 0.3 e at most, in perchlorates, where our DFT code's match a calculation with all the electrons."}, "notes": ["Sites are numbered by element in the order of the structure's list, and are given only where an element's atoms differ by 0.05 e or more.", "A Bader charge is not an oxidation state: in a salt it's usually smaller, and in an alloy it also counts how the atoms share the space.", "Our own script averages the atoms' charges, and gives any maximum of the density on a bond between two like atoms of a non-metal or metalloid to those atoms.", "Electrons between the atoms, as in an electride, count as an atom's unless the density has a maximum there."], "caution": "The crystal's structure or ground state is in some doubt; see the notes after the results.", "values": {"mean_charges_e": {"Ag": 0.75, "As": 2.76, "O": -1.09}, "charges_of_unlike_sites_e": {"Ag1": 0.78, "Ag2": 0.69, "Ag3": 0.79}, "mean_basin_volumes_Å3": {"Ag": 16.4, "As": 6.1, "O": 10.7}}, "structure": {"cell": {"a": 5.864, "b": 9.825, "c": 5.809, "beta": 114.82}, "sites": [["Ag", "2a", 0, 0, 0], ["Ag", "4g", 0, 0.3431, 0], ["Ag", "4h", 0, 0.1762, 0.5], ["As", "2d", 0, 0.5, 0.5], ["O", "4i", 0.2737, 0, 0.6451], ["O", "8j", 0.1892, 0.3666, 0.7286]], "relaxed_in": "r²SCAN", "starting_structure": "a calculated one from the Alexandria database"}, "ground_state": {"method": "r²SCAN", "program": "our DFT code", "energy_above_hull_meV_per_atom": 72, "magnetic_order": "none"}, "notes_on_the_results": {"notes": ["The remaining notes are on the crystal's structure and ground state.", "By the formula's charges, there are holes on its Ag or its anions, which r²SCAN may spread too far. So the real crystal may have moments or a gap, as most other salts with such holes do in our calculations."]}, "run_times": {"this_property": ["Our DFT code, r²SCAN single point with Bader charges (12 atoms, 648 k-points): 9 s on 16 vCPUs (AMD EPYC)."]}}